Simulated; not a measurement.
{"formula": "KScGeCl6", "space_group": "P-31c", "property": "electric field gradients and quadrupole couplings", "method": {"name": "r²SCAN+rVV10", "program": "dft", "known_error": "In our tests on 74 crystals, 83 quadrupole couplings of various elements lay typically 10% from the measured ones, and within 25% four times in five, though small ones can be far off."}, "notes": ["The gradients are for atoms at rest. Vzz is the tensor's principal value of largest size. A coupling is the size of eQVzz/h, for the isotope's tabulated quadrupole moment Q (Stone, IAEA, INDC(NDS)-0833, 2021).", "The remaining notes are on the crystal's structure and ground state.", "The gap of a halide in r²SCAN+rVV10 is typically 25 to 35% too narrow, by our tests."], "structure": {"cell": {"a": 6.713, "c": 13.045}, "sites": [["K", "2b", 0, 0, 0], ["Sc", "2c", "1/3", "2/3", 0.25], ["Ge", "2d", "2/3", "1/3", 0.25], ["Cl", "12i", 0.0177, 0.3786, 0.1392]], "relaxed_in": "r²SCAN+rVV10", "starting_structure": "a calculated one from the Alexandria database"}, "values": {"sites": {"K": {"Vzz_1e21_V_per_m2": -0.33, "asymmetry": 0.0, "isotope": "39K", "quadrupole_coupling_size_MHz": 0.485, "highest_NQR_line_MHz": 0.243}, "Sc": {"Vzz_1e21_V_per_m2": -0.08, "asymmetry": 0.0, "isotope": "45Sc", "quadrupole_coupling_size_MHz": 0.425, "highest_NQR_line_MHz": 0.091}, "Ge": {"Vzz_1e21_V_per_m2": 0.35, "asymmetry": 0.0, "isotope": "73Ge", "quadrupole_coupling_size_MHz": 1.65, "highest_NQR_line_MHz": 0.275}, "Cl": {"Vzz_1e21_V_per_m2": -6.26, "asymmetry": 0.53, "Vzz_axis": "at 88° to its shortest bond (to Sc)", "isotope": "35Cl", "quadrupole_coupling_size_MHz": 12.4, "highest_NQR_line_MHz": 6.47}}}, "ground_state": {"method": "r²SCAN+rVV10", "program": "dft", "energy_above_hull_meV_per_atom": 28, "magnetic_order": "none"}, "notes_on_the_results": {"notes": ["By Löwdin's projections, Cl's p orbital along the axis of Vzz holds 1.91 electrons, and the two across it 1.79 each on average. These counts move charge from anions to cations, so they compare only between sites with like neighbours, and to about 0.03 electron. In our tests an imbalance of under 0.2 electron followed the gradient poorly."]}, "run_times": {"this_property": ["r²SCAN+rVV10 single point with electric field gradients (18 atoms, 75 k-points): 21 s on 4 vCPUs (AMD EPYC).", "r²SCAN+rVV10 single point (18 atoms, 75 k-points): 24 s on 4 vCPUs (AMD EPYC).", "Together these used 3.0 vCPU-minutes."]}}